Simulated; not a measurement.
{"formula": "AgAlSe2", "space_group": "I-42d", "property": "pair of antisites", "of": {"defect": "Ag and Al on each other's sites", "charge": 0}, "method": {"name": "r²SCAN supercell, relaxed in a fixed cell", "program": "dft", "known_error": "It wasn't checked against measurement; in seven tests a larger cell changed it by up to 0.34 eV, and may change it by more where the two atoms aren't neighbours or leave their sites."}, "notes": ["Two nearby atoms of unlike elements, from among Ag and Al, were exchanged in a supercell of 64 atoms that repeats every 12.0 Å, and all atoms were relaxed in the fixed cell.", "Only the neutral defect was calculated, though in a crystal with a gap a charged one may cost less.", "The remaining notes are on the crystal's structure and ground state.", "r²SCAN puts Cu's and Ag's filled d levels too high, so such a compound's gap is typically 0.6 to 1.1 eV too narrow, and can close."], "structure": {"cell": {"a": 6, "c": 10.939}, "sites": [["Ag", "4a", 0, 0, 0], ["Al", "4b", 0, 0, 0.5], ["Se", "8d", 0.2876, 0.25, 0.125]], "relaxed_in": "r²SCAN", "starting_structure": "a measured one from the Crystallography Open Database"}, "values": {"energy_to_exchange_two_nearby_atoms_eV": 1.82}, "ground_state": {"method": "r²SCAN", "program": "dft", "energy_above_hull_meV_per_atom": 0, "magnetic_order": "none"}, "notes_on_the_results": {"notes": ["The cheapest pair is Ag–Al (4.24 Å), whose exchange takes 1.82 eV.", "The mean distance to the atoms that were nearest to each site goes from 2.66 to 2.45 Å with Al on Ag's site (4 Se) and from 2.40 to 2.60 Å with Ag on Al's site (4 Se).", "The crystal's gap in r²SCAN is 1.79 eV, and the swap leaves 4.0 electrons in it, about 0.4 eV above the valence band. Further filled levels lie up to about 0.2 eV above the valence band.", "A learned potential (PET-OMat) gave DFT its first guesses, and found no other low minimum by pushing the atoms around this pair, leaving aside any in which it goes back. Also relaxed: Ag–Al (4.06 Å), 0.09 eV higher."]}, "run_times": {"this_property": ["The learned potential PET-OMat, relaxations of a supercell with an antisite pair (64 atoms, 2 defect positions): 44 s on 16 vCPUs (AMD EPYC).", "r²SCAN relaxation in a fixed cell, 3 runs (64 atoms, 9 k-points, 5 steps): 66 to 80 s each on 16 vCPUs (AMD EPYC), summing to 3.7 min.", "r²SCAN single point, 6 runs (64 atoms): from 64 s to 90 s (both of those: 9 k-points, spin-polarised) on 16 vCPUs (AMD EPYC), summing to 7.5 min.", "r²SCAN single point, 2 runs (8 atoms): 9 s (72 k-points) and 10 s (128 k-points) on 4 vCPUs (AMD EPYC).", "Together these used 3.2 vCPU-hours.", "Its runs, timed or not, include those on the perfect crystal."]}}